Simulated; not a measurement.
{"formula": "Ba2AlSbO6", "space_group": "Fm-3m", "property": "effective masses", "method": {"name": "r²SCAN without spin–orbit coupling or phonons, as the bare bands' conductivity masses, averaged over each edge's carriers at 300 K", "program": "The DFT code and BoltzTraP2 26.3.1", "known_error": "In our tests against HSE06 with spin–orbit coupling, r²SCAN's mean masses were 8% off for the electrons of 12 semiconductors and 13% off for the holes of nine, which were mostly too light."}, "notes": ["The distance to the next band is the least at one k-point, among the states within 0.1 eV of the edge.", "The remaining notes are on the crystal's structure and ground state.", "The gap in r²SCAN is typically 20 to 30% too narrow, by our tests."], "structure": {"cell": {"a": 7.971}, "sites": [["Ba", "8c", 0.25, 0.25, 0.25], ["Al", "4a", 0, 0, 0], ["Sb", "4b", 0.5, 0.5, 0.5], ["O", "24e", 0.2477, 0, 0]], "relaxed_in": "r²SCAN", "starting_structure": "a calculated one from the Alexandria database"}, "values": {"electron_mass_mₑ": 0.29, "electron_density_of_states_mass_mₑ": 0.28, "effective_density_of_conduction_states_at_300_K_per_cm3": 3.7e+18, "conduction_bottom_at": "Γ", "distance_to_the_next_conduction_band_eV": 3.45, "hole_mass_mₑ": 1.8, "hole_density_of_states_mass_mₑ": 6.2, "effective_density_of_valence_states_at_300_K_per_cm3": 3.9e+20, "valence_top_at": "Γ", "distance_to_the_next_valence_band_eV": 0.0}, "ground_state": {"method": "r²SCAN", "program": "dft", "energy_above_hull_meV_per_atom": 14, "magnetic_order": "none"}, "notes_on_the_results": {"notes": ["Three bands meet at the valence top.", "The remaining notes are on the crystal's structure and ground state.", "Another structure of this formula, one from our own calculations in space group R-3m, lies 9 meV per atom below the crystal."]}, "run_times": {"this_property": ["r²SCAN single point with band energies, 3 runs (10 atoms, 4×4×4 k-mesh): from 7 s (bands at 22 k-points) to 12 s (bands at 125 k-points) on 4 vCPUs (AMD EPYC), summing to 29 s.", "r²SCAN single point with band energies, 3 runs (10 atoms, 4×4×4 k-mesh): from 6 s to 10 s (both of those: bands at 320 k-points) on 16 vCPUs (AMD EPYC), summing to 25 s.", "BoltzTraP2, band interpolation and Boltzmann transport (10 atoms, 7 bands, 393 irreducible k-points): 16 s on 4 vCPUs (Intel Xeon).", "Together these used 9.7 vCPU-minutes."]}}